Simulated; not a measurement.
{"formula": "InN", "space_group": "P6_3mc", "property": "the optical frequencies, with the atoms that move in each", "method": {"name": "lattice dynamics at Γ, starting from the crystal as relaxed in r²SCAN0", "program": "our DFT code", "run_in": "r²SCAN0", "as_run": ["Our DFT code calculated the vibrations at Γ by perturbation theory in r²SCAN0, for the relaxed crystal."], "in_general": "The harmonic frequencies at the zone centre of the primitive cell are calculated in the ground state's own method and magnetic order, for a metal or an insulator. They leave out the longitudinal shift, anharmonicity and the rest of the zone, so they can't show that a crystal is stable. Against 15 or more crystals' measurements, r²SCAN's and HSE06's highest frequency was typically 2 or 3% off, more if soft. Our DFT code gives the force constants, or VASP the forces on displaced atoms, from which our own scripts take them. The scripts impose the crystal's symmetry and the acoustic sum rule, and find the modes."}, "notes": ["Our DFT code calculated the vibrations at Γ by perturbation theory in r²SCAN0, for the relaxed crystal."], "structure": {"cell": {"a": 3.522, "c": 5.671}, "sites": [["In", "2b", "1/3", "2/3", 0], ["N", "2b", "1/3", "2/3", 0.3799]], "relaxed_in": "r²SCAN0", "starting_structure": "a measured one from the Crystallography Open Database"}, "values": {"lowest_optical_vibration_at_Γ_in_cm⁻¹": 93, "highest_vibration_at_Γ_without_the_longitudinal_shift_in_cm⁻¹": 609}, "notes_on_the_results": {"notes": ["Optical vibrations at Γ in cm⁻¹, each with the element that has the largest share of its kinetic energy: 93 (×2, 92% In), 235 (100% In), 459 (89% N), 490 (×2, 89% N), 507 (×2, 92% N), 609 (100% N). In a polar crystal these are the transverse frequencies.", "Each element's frequency in cm⁻¹, if one of its atoms moved in every primitive cell, all in step, with the other atoms held, as a root mean square over sites and directions: In 177 and N 493. That leaves out the forces between an atom and its own copies, the nearest 3.5 Å away, so an atom that moved alone could be far faster. The root mean square of all the frequencies at Γ, with the three acoustic ones as zero, is 371 cm⁻¹."]}, "run_times": {"this_calculation": ["Our DFT code, r²SCAN0 DFPT Γ-point phonons with their ground state (4 atoms, 847 k-points): 2.3 min on 32 vCPUs (AMD EPYC)."]}}